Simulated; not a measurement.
{"formula": "Ba3GaO", "space_group": "Pm-3m", "property": "electric field gradients and quadrupole couplings", "method": {"name": "r²SCAN+rVV10", "program": "dft", "known_error": "In our tests on 74 crystals, none a known magnet or with a U, 83 quadrupole couplings lay typically 10% from the measured ones, but small ones can be far off, and in four salts with nearly degenerate d orbitals Fe's Mössbauer splittings were mostly 1.6 to 3 times too large."}, "notes": ["The gradients are for atoms at rest. Vzz is the tensor's principal value of largest size. A coupling is the size of eQVzz/h, for the isotope's tabulated quadrupole moment Q (Stone, IAEA, INDC(NDS)-0833, 2021).", "The gradients are those of the magnetic state, whose order, uneven filling of the orbitals or slight distortion can give a site a gradient or an asymmetry that the structure's symmetry forbids. Where it makes a site's atoms differ, the largest is given. An NQR line leaves out the hyperfine field of that order, which would split it."], "caution": "The crystal's structure or ground state is in some doubt; see the notes after the results.", "values": {"sites": {"Ba": {"Vzz_1e21_V_per_m2": -15.9, "asymmetry": 0.0, "Vzz_axis": "along ⟨100⟩ (towards a neighbouring O)", "isotope": "137Ba", "quadrupole_coupling_size_MHz": 90.9, "highest_NQR_line_MHz": 45.5}, "Ga": {"Vzz_1e21_V_per_m2": 0.0}, "O": {"Vzz_1e21_V_per_m2": 0.0}}}, "structure": {"cell": {"a": 5.4}, "sites": [["Ba", "3c", 0, 0.5, 0.5], ["Ga", "1a", 0, 0, 0], ["O", "1b", 0.5, 0.5, 0.5]], "relaxed_in": "r²SCAN+rVV10", "starting_structure": "a calculated one from the Alexandria database"}, "ground_state": {"method": "r²SCAN+rVV10", "program": "dft", "energy_above_hull_meV_per_atom": 22, "magnetic_order": "ferromagnetic"}, "notes_on_the_results": {"notes": ["Among the atoms of Ba, Vzz lies along 3 different directions.", "The remaining notes are on the crystal's structure and ground state.", "The crystal lies 22 meV per atom above another structure of this formula, one built by analogy with a form of Ba₃GaH, in space group Pnma.", "DFT often gives a metal weak moments that the real one lacks, so this one's may not be real."]}, "run_times": {"this_property": ["r²SCAN+rVV10 single point with electric field gradients (5 atoms, 2,916 k-points, spin-polarised): 20 s on 16 vCPUs (AMD EPYC).", "r²SCAN+rVV10 single point with electric field gradients (5 atoms, 1,372 k-points, spin-polarised): 37 s on 4 vCPUs (AMD EPYC).", "Together these used 7.8 vCPU-minutes."]}}